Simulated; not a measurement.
{"formula": "Ta5V5Ge6", "space_group": "Amm2", "property": "Bader charges", "method": {"name": "r²SCAN, with Bader's analysis of the density", "program": "our DFT code", "known_error": "In our tests on over 100 crystals, our DFT code's and VASP's mean charges of an element differed by 0.01 e in the median, and by about 0.3 e at most, in perchlorates, where our DFT code's match a calculation with all the electrons."}, "notes": ["Sites are numbered by element in the order of the structure's list, and are given only where an element's atoms differ by 0.05 e or more.", "A Bader charge is not an oxidation state: in a salt it's usually smaller, and in an alloy it also counts how the atoms share the space.", "Our own script averages the atoms' charges, and gives any maximum of the density on a bond between two like atoms of a non-metal or metalloid to those atoms.", "Electrons between the atoms, as in an electride, count as an atom's unless the density has a maximum there.", "The values leave out spin–orbit coupling.", "The remaining notes are on the crystal's structure and ground state.", "r²SCAN can give a metal moments that are too large, or that the real one lacks, and can choose the wrong order."], "values": {"mean_charges_e": {"Ta": 0.76, "V": 0.81, "Ge": -1.3}, "charges_of_unlike_sites_e": {"Ta1": 0.7, "Ta2": 0.74, "Ta3": 0.8, "V1": 0.88, "V2": 0.79, "Ge1": -1.26, "Ge2": -1.31, "Ge3": -1.27, "Ge4": -1.35}, "mean_basin_volumes_Å3": {"Ta": 16.1, "V": 10.8, "Ge": 17.9}}, "structure": {"cell": {"a": 5.012, "b": 12.933, "c": 7.461}, "sites": [["Ta", "2a", 0, 0, 0], ["Ta", "4d", 0, 0.1125, 0.3358], ["Ta", "4e", 0.5, 0.127, 0.0926], ["V", "2b", 0.5, 0, 0.4765], ["V", "8f", 0.2538, 0.1683, 0.7257], ["Ge", "2a", 0, 0, 0.6309], ["Ge", "2b", 0.5, 0, 0.8186], ["Ge", "4d", 0, 0.2047, 0.0194], ["Ge", "4e", 0.5, 0.1917, 0.4222]], "relaxed_in": "r²SCAN", "starting_structure": "a calculated one from the Alexandria database"}, "ground_state": {"method": "r²SCAN", "program": "our DFT code", "energy_above_hull_meV_per_atom": 11, "magnetic_order": "antiferromagnetic"}, "run_times": {"this_property": ["Our DFT code, r²SCAN single point with Bader charges (32 atoms, 240 k-points, spin-polarised): 5.6 min on 16 vCPUs (AMD EPYC)."]}}